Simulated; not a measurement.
{"formula": "SrCaMnTe3", "space_group": "Cmcm", "property": "band gap", "method": {"name": "HSE06, without phonons or spin–orbit coupling, but for the values that name the coupling", "program": "dft", "known_error": "In our tests on eight chalcogenides of divalent manganese, HSE06 missed the measured gap by 0.3 eV on average, and was about 1 eV too narrow in the one oxide."}, "notes": ["Whether the gap is direct is judged in the zone of the magnetic cell, which is twice as large as the crystal's primitive cell and folds its bands.", "That is with the moments along c, and is only an estimate, since a magnet's band edges may be other states in the two methods.", "The remaining notes are on the crystal's structure and ground state.", "r²SCAN+rVV10 can choose the wrong magnetic order, or give one to a crystal that really has none."], "caution": "The crystal's structure or ground state is in some doubt; see the notes after the results.", "values": {"band_gap_eV": 2.17, "gap_type": "indirect", "least_direct_gap_eV": 2.31, "band_gap_with_spin_orbit_eV": 1.99}, "structure": {"cell": {"a": 4.447, "b": 14.626, "c": 11.74}, "sites": [["Sr", "4c", 0, 0.2426, 0.25], ["Ca", "4a", 0, 0, 0], ["Mn", "4c", 0, 0.528, 0.25], ["Te", "4c", 0, 0.9175, 0.25], ["Te", "8f", 0, 0.3572, 0.5706]], "relaxed_in": "r²SCAN+rVV10", "starting_structure": "a calculated one from the Open Quantum Materials Database"}, "ground_state": {"method": "r²SCAN+rVV10", "program": "dft", "energy_above_hull_meV_per_atom": 44, "band_gap_eV": 1.67, "band_gap_with_spin_orbit_eV": 1.48, "magnetic_order": "antiferromagnetic"}, "notes_on_the_results": {"notes": ["The gap with spin–orbit coupling is HSE06's, less the 0.18 eV that the coupling takes from the gap in r²SCAN+rVV10 on this structure.", "The remaining notes are on the crystal's structure and ground state.", "The ground state's band edges weren't searched for again with spin–orbit coupling, so its gap with that may be too wide."]}, "run_times": {"this_property": ["HSE06 single point with band energies (24 atoms, 12 k-points, bands at 6 k-points, spin-polarised): 91 s on 32 vCPUs (AMD EPYC)."]}}